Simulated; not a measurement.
{"formula": "Sr6Zn2Al", "space_group": "Immm", "property": "magnetic moments under pressure", "method": {"name": "r²SCAN, from cells of slightly less and more volume with the shape and atoms relaxed, at 0 K", "program": "dft", "known_error": "In our tests of r²SCAN on three strongly magnetic metals, the net moment's fall with pressure was within 12% of the measured one in two of them, but three times too small in YFe₂, and in 29 crystals whose d ln m/d ln V was 1 or more, another meta-GGA found no magnetic order in half, and typically differed by a factor of two in the rest."}, "notes": ["The remaining notes are on the crystal's structure and ground state.", "r²SCAN can give a metal moments that are too large, or that the real one lacks, and can choose the wrong order."], "values": {"log_moment_slope_with_log_volume": 0.12, "hydrostatic_bulk_modulus_GPa": 20.4}, "structure": {"cell": {"a": 10.647, "b": 11.179, "c": 11.551}, "sites": [["Sr", "8l", 0, 0.318, 0.2494], ["Sr", "8m", 0.1886, 0, 0.164], ["Sr", "8n", 0.2754, 0.3248, 0], ["Zn", "4g", 0, 0.1771, 0], ["Zn", "4i", 0, 0, 0.3901], ["Al", "2b", 0, 0.5, 0.5], ["Al", "2d", 0.5, 0, 0.5]], "relaxed_in": "r²SCAN", "starting_structure": "a calculated one from the Alexandria database"}, "ground_state": {"method": "r²SCAN", "program": "dft", "energy_above_hull_meV_per_atom": 34, "magnetic_order": "ferrimagnetic"}, "notes_on_the_results": {"notes": ["With 2% less and more volume (steps of 0.02 in ln V), and the shape and atoms relaxed, in the same magnetic order, the pressure changes by +0.42 and −0.39 GPa, which is a bulk modulus of 20.4 GPa. Each 1% of volume changes a by 0.35%, b by 0.37% and c by 0.28%.", "The integral of the spin density's size, which is 0.29 μB per atom, changes by −0.24% when squeezed and by +0.24% when stretched, so d ln m/d ln V is 0.12. The net moment changes by +0.009 and −0.013 μB per formula unit."]}, "run_times": {"this_property": ["r²SCAN relaxation in a fixed cell, 8 runs (18 atoms, 5×5×5 k-mesh, spin-polarised): from 1.9 min (4 steps) to 3.2 min (3 steps) on 16 vCPUs, summing to 21 min."]}}